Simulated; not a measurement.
{"formula": "La2PtGa7", "space_group": "P4mm", "property": "optical response and colour of a metal", "method": {"name": "r²SCAN", "program": "dft", "known_error": "In our tests on 21 metals, its reflectance near 633 nm missed the measured one by 4 percentage points in the median, but by 19 to 28 in copper, TiN and AuAl₂, and in an earlier test by 38 in VN."}, "notes": ["The spectrum is that of independent particles, without local fields or spin–orbit coupling. The free electrons' damping isn't calculated, but taken as 0.1 eV. The transitions between bands are smeared by 0.1 eV, and their lifetimes, which would smooth peaks and dips, are left out.", "A reflectance is a flat surface's at normal incidence, and the colour is that of its mirror reflection in daylight. They and ε are means over polarisations. The film is free-standing and has that mean ε, and the sunlight is AM1.5G. The sphere is far smaller than the wavelength, and a value for a range is a mean over photon energy.", "r²SCAN misplaces the f levels of La, so the transitions from or to them are unreliable.", "The lowest plasmon is taken as the first energy at which ε₁ rises through zero with an ε₂ under 2, or under 5 if that zero is sharp. The strongest peak of energy loss can lie far higher. Over 8 eV ε₁ often grazes zero, so the plasmon can be many eV wide, and another zero could have counted. Its energy hasn't been tested against measurement."], "structure": {"cell": {"a": 4.392, "c": 10.457}, "sites": [["La", "1a", 0, 0, 0], ["La", "1b", 0.5, 0.5, 0.4889], ["Pt", "1a", 0, 0, 0.3544], ["Ga", "1a", 0, 0, 0.5894], ["Ga", "1b", 0.5, 0.5, 0.1002], ["Ga", "1b", 0.5, 0.5, 0.8635], ["Ga", "2c", 0.5, 0, 0.2405], ["Ga", "2c", 0.5, 0, 0.7332]], "relaxed_in": "r²SCAN", "starting_structure": "a guess, made by putting other elements into another crystal's structure, and relaxing or resizing it with learned potentials"}, "values": {"unscreened_plasma_energy_of_free_electrons_eV": 3.38, "least_unscreened_plasma_energy_over_polarisations_eV": 2.38, "polarisation_of_plasmon_and_onset": "across c", "lowest_plasmon_eV": 13.66, "interband_onset_eV": null, "reflectance_percent": {"450 nm": 59, "550 nm": 59, "633 nm": 60, "650 nm": 60}, "permittivity_at_633_nm": {"ε1": -2.2, "ε2": 27}, "interband_ε2": {"0.5 eV": 108, "0.75 eV": 66, "1 eV": 43, "1.25 eV": 32, "1.5 eV": 31, "2 eV": 27, "3 eV": 17, "5 eV": 8.1}, "plasmonic_quality_−ε1/ε2_at_633_nm": 0.08, "colour_CIELAB": {"L*": 82, "a*": 1, "b*": 1, "C*": 1}, "sunlight_absorbed_by_an_opaque_piece_percent": 37, "daylight_through_a_10_nm_film_percent": 18, "width_of_hyperbolic_range_eV": 0.0, "absorption_of_a_small_sphere_in_water_um2_per_um3": {"400 to 700 nm": 12, "700 to 1350 nm": 4.3}, "mean_interband_ε2_from_800_to_2500_nm": 53}, "ground_state": {"method": "r²SCAN", "program": "dft", "energy_above_hull_meV_per_atom": 0, "magnetic_order": "none"}, "notes_on_the_results": {"notes": ["The free electrons' plasma energy is 3.38 eV (3.8 across c and 2.4 along c). The plasmon is given for light polarised across c, where the crystal conducts best. With the transitions between bands, the lowest plasmon lies at 13.66 eV, where that polarisation's ε₁ rises through zero and ε₂, with the free electrons' part, is 0.39.", "For light polarised across c, the ε₂ of the transitions between bands is already over 1 at 0.3 eV, the lowest energy that is looked at, so no onset is given. A clear window, in which it stays under 1 just above the plasmon, is looked for only where the plasmon lies under 5 eV.", "At 633 nm, by axis, ε is −4.4 + 26i across c and 2.2 + 30i along c.", "The absorption of a small sphere of it in water has no strong, clear peak between 0.5 and 5 eV, but rises to 66 μm² per μm³ by 5 eV. The sphere's plasmon needs ε₁ near −3.5 and a small ε₂.", "From 1.12 eV to 2.02 eV, ε₁ is negative for one polarisation and positive for another, and that is the widest of several such stretches. But to count as hyperbolic it has to be larger in size than ε₂ in both, and no such range is 0.05 eV wide. Within that stretch it comes nearest at 1.36 eV, where ε is −5.9 + 30i across c and 5.2 + 27i along c."]}, "run_times": {"this_property": ["r²SCAN single point with independent-particle optics (10 atoms, 294 k-points, 88 empty bands, k·p interpolation between the k-points): 51 min on 4 vCPUs (AMD EPYC)."]}}